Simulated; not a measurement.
{"formula": "BaCu2O3", "space_group": "Cmmm", "property": "effective masses", "method": {"name": "r²SCAN without spin–orbit coupling or phonons, as the bare bands' conductivity masses, averaged over each edge's carriers at 300 K", "program": "The DFT code and BoltzTraP2 26.3.1", "known_error": "We have no test on magnets, whose masses depend strongly on the functional."}, "notes": ["A carrier's mass is the harmonic mean over directions.", "The distance to the next band is the least at one k-point, among the states within 0.1 eV of the edge.", "The masses are averaged over magnetic domains.", "The moments are held in their order, which a real crystal may have lost at 300 K. Another order, even of nearly the same energy, can halve or double a heavy mass.", "Values are capped at 50 mₑ. A heavier mass is only rough, and the interpolation's noise can make it far too light.", "The remaining notes are on the crystal's structure and ground state.", "r²SCAN can choose the wrong magnetic order, or give one to a crystal that really has none."], "caution": "Some of these results are doubtful; see the notes after them.", "values": {"electron_mass_mₑ": 2.2, "electron_masses_by_direction_mₑ": {"along b": 1.2, "along a": 2.1, "along c": 13}, "electron_density_of_states_mass_mₑ": 4.6, "effective_density_of_conduction_states_at_300_K_per_cm3": 2.4e+20, "distance_to_the_next_conduction_band_of_its_spin_eV": 0.33, "hole_mass_mₑ": 1.4, "hole_masses_by_direction_mₑ": {"along a": 0.64, "along b": 1.9, "along c": "over 50"}, "hole_density_of_states_mass_mₑ": 5.7, "effective_density_of_valence_states_at_300_K_per_cm3": 3.4e+20, "distance_to_the_next_valence_band_of_its_spin_eV": 0.15}, "structure": {"cell": {"a": 3.969, "b": 11.589, "c": 3.894}, "sites": [["Ba", "2a", 0, 0, 0], ["Cu", "4j", 0, 0.3357, 0.5], ["O", "2c", 0.5, 0, 0.5], ["O", "4j", 0, 0.1736, 0.5]], "relaxed_in": "r²SCAN", "starting_structure": "a calculated one, made by putting other elements into a structure from the Materials Project or the Crystallography Open Database and relaxing it with the learned potential PET-OMat"}, "ground_state": {"method": "r²SCAN", "program": "dft", "energy_above_hull_meV_per_atom": 11, "magnetic_order": "antiferromagnetic"}, "notes_on_the_results": {"notes": ["Holes: 0.64 mₑ along a, 1.88 along b and 84 along c, with a harmonic mean of 1.43. Their density-of-states mass, with all bands and valleys, is 5.72 mₑ. At the edge's own wavevector, the next band of its spin lies 0.21 eV lower. Among the states within 0.1 eV of the edge, that vertical distance falls to about 0.15 eV.", "The gap of these bands, 0.98 eV, is well under HSE06's, 2.88, but HSE06 can overstate the gaps of such compounds, so either may be the nearer.", "The magnetic cell is twice as large as the crystal's primitive cell. That folds the bands, so the next band can be the same one, brought from another wavevector.", "The remaining notes are on the crystal's structure and ground state.", "Without a U, the gap in r²SCAN of a compound with moments on an open d shell can be several times too narrow."]}, "run_times": {"this_property": ["r²SCAN single point with band energies, 6 runs (12 atoms, 200 k-points, spin-polarised): from 31 s (bands at 1 k-point) to 95 s (bands at 305 k-points) on 16 vCPUs, summing to 6.1 min.", "BoltzTraP2, band interpolation and Boltzmann transport (12 atoms, 8 bands, 627 irreducible k-points): 7 s on 4 vCPUs (AMD EPYC).", "Together these used 98 vCPU-minutes."]}}